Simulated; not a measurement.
{"formula": "La5PtZn2", "space_group": "Pbam", "property": "Bader charges", "method": {"name": "r²SCAN, with Bader's analysis of the density", "program": "our DFT code", "known_error": "In our tests on over 100 crystals, our DFT code's and VASP's mean charges of an element differed by 0.01 e in the median, and by about 0.3 e at most, in perchlorates, where our DFT code's match a calculation with all the electrons."}, "notes": ["Sites are numbered by element in the order of the structure's list, and are given only where an element's atoms differ by 0.05 e or more.", "A Bader charge is not an oxidation state: in a salt it's usually smaller, and in an alloy it also counts how the atoms share the space.", "Our own script averages the atoms' charges, and gives any maximum of the density on a bond between two like atoms of a non-metal or metalloid to those atoms.", "Electrons between the atoms, as in an electride, count as an atom's unless the density has a maximum there.", "The values leave out spin–orbit coupling."], "structure": {"cell": {"a": 6.924, "b": 12.749, "c": 5.255}, "sites": [["La", "2a", 0, 0, 0], ["La", "4g", 0.155, 0.2941, 0], ["La", "4h", 0.1653, 0.6021, 0.5], ["Pt", "2c", 0, 0.5, 0], ["Zn", "4h", 0.1041, 0.851, 0.5]], "relaxed_in": "r²SCAN", "starting_structure": "a calculated one from the Alexandria database"}, "values": {"mean_charges_e": {"La": 1.01, "Pt": -2.24, "Zn": -1.41}, "charges_of_unlike_sites_e": {"La1": 1.03, "La2": 0.91, "La3": 1.11}, "mean_basin_volumes_Å3": {"La": 27.0, "Pt": 35.0, "Zn": 31.0}}, "ground_state": {"method": "r²SCAN", "program": "our DFT code", "energy_above_hull_meV_per_atom": 58, "magnetic_order": "none"}, "run_times": {"this_property": ["Our DFT code, r²SCAN single point with Bader charges (16 atoms, 210 k-points): 43 s on 16 vCPUs (Intel Xeon)."]}}